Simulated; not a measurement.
{"formula": "Rh5Si2B", "space_group": "Pbam", "property": "plasma frequency and Fermi velocity", "method": {"name": "r²SCAN", "program": "The DFT code and BoltzTraP2 26.3.1", "known_error": "In our tests on 28 metals, its plasma frequencies missed the measured ones by 13% in the median and were mostly too high, most of all in the magnets Fe and FeSn, at 1.7 and 2.6 times the measured."}, "notes": ["BoltzTraP2 interpolated the bands from 1216 irreducible k-points. The sums over the Fermi surface are at 300 K, without spin–orbit coupling. The plasma frequency is Drude's, unscreened. All electrons are taken to have one mean free path λ, which isn't calculated. Correlations that make electrons heavier are left out."], "values": {"plasma_frequency_eV": 2.48, "rms_fermi_velocity_1e5_m_per_s": 2.84, "resistivity_times_mean_free_path_1e-16_ohm_m2": 24.9, "lowest_plasma_frequency_eV": 1.95, "highest_plasma_frequency_eV": 2.82, "resistivity_times_mean_free_path_along_best_axis_1e-16_ohm_m2": 20.1, "resistivity_times_mean_free_path_along_worst_axis_1e-16_ohm_m2": 34.8}, "structure": {"cell": {"a": 5.902, "b": 9.232, "c": 3.677}, "sites": [["Rh", "2a", 0, 0, 0], ["Rh", "4g", 0.1437, 0.2999, 0], ["Rh", "4h", 0.1766, 0.5881, 0.5], ["Si", "4h", 0.0683, 0.833, 0.5], ["B", "2c", 0, 0.5, 0]], "relaxed_in": "r²SCAN", "starting_structure": "a calculated one from the Alexandria database"}, "ground_state": {"method": "r²SCAN", "program": "dft", "energy_above_hull_meV_per_atom": 48, "magnetic_order": "none"}, "notes_on_the_results": {"notes": ["The plasma frequency is 2.82 eV along c, 2.59 along b and 1.95 along a, with a root mean square of 2.48. On their own k-mesh, these sums have 0.37 states per eV and atom at the Fermi level.", "The resistivity times λ is 20.1 × 10⁻¹⁶ Ω m² along c, 23.8 along b and 34.8 along a, with a harmonic mean of 24.9."]}, "run_times": {"this_property": ["r²SCAN single point with band energies, 8 runs (16 atoms, 240 k-points): from 9 s (bands at 80 k-points) to 25 s (bands at 189 k-points) on 16 vCPUs, summing to 2.4 min.", "BoltzTraP2, band interpolation and Boltzmann transport, 4 runs (16 atoms, 7 bands): from 3 s (80 irreducible k-points) to 8 s (1,216 irreducible k-points) on 4 vCPUs (Intel Xeon), summing to 18 s.", "Together these used 40 vCPU-minutes."]}}